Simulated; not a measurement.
{"title": "CH₃* + H* → CH₄(g), at two bonded surface atoms (Ga–CH₃ and N–H) on GaN(10-10), strained by −1.5% in its plane", "sort": "recombinative desorption", "process": "epitaxy on GaN from the vapour, or its doping, pretreatment or contamination", "equation": "CH₃* + H* → CH₄(g)", "surface": "GaN(10-10), strained by −1.5% in its plane: the unreconstructed m-plane. It is clean but for the reacting site. The site is two bonded surface atoms (Ga and N), of which the first bears CH₃ and the second H. In the equation, * marks a group on the surface.", "series": [{"series": "recombinative desorption, as the strain changes (reaction: CH₃* + H* → CH₄(g); crystal: GaN; face: (10-10); cover of the other sites: none; at two bonded surface atoms (Ga–CH₃ and N–H))", "what_changes": "the strain", "here": "strained by −1.5% in its plane"}, {"series": "recombinative desorption, as the reaction changes (crystal: GaN; face: (10-10); cover of the other sites: none; site: two bonded surface atoms; strain: strained by −1.5% in its plane)", "what_changes": "the reaction", "here": "CH₃* + H* → CH₄(g), at two bonded surface atoms (Ga–CH₃ and N–H)"}], "method": {"slab": "The slab has 6 atomic layers, and was built, before its strain, at the bulk's r²SCAN+rVV10 lattice constants. Its lowest two layers are held, as is the underside's ending of H. The top's reconstruction and cover were chosen, and weren't tested against others. For this record DFT relaxed all but the 48 held atoms of the slab's 117 (Ga₄₈CH₂₀N₄₈), in a periodic cell of 12.52 by 10.19 Å at 90° (1.28 nm²) that is 25 Å high.", "dft": "Plane-wave PAW DFT in our DFT code, with a cutoff of 510 eV (around which the plane waves fade out), a 2×2 mesh of k-points shifted from Γ by 0.5 and 0.5 of a step, Gaussian smearing of 0.02 eV and a dipole correction. Each gas is one molecule in a box, at the same cutoff. Structures were converged on r²SCAN+rVV10's own forces, to 0.03 eV/Å unless a doubt says otherwise, by our optimiser, in which a learned potential only chooses the next point. Each energy is then a single point with a search for lower electronic states, magnetic ones included. The values in HSE06-D3(BJ), rev-vdW-DF2, RPBE and ωB97M-V are such single points on r²SCAN+rVV10's structures, and not those methods' own minima or saddles. RPBE has no dispersion term, so can put a state that dispersion binds, as it does a large adsorbed molecule, far too high.", "search": "Paths were searched with the potential PET-MAD (PET-MAD-S 1.6, learned from r²SCAN without spin), with D3(BJ) added. From 1 choice of reacting atoms it relaxed 95 poses with the bonds half made, tried to climb from 1 of them to saddles, and drove the bonds from 10 other starts, and found 11 paths, repeats included. One of the lowest paths was then tried in DFT. Each saddle has a negative curvature in DFT, and was followed down on both sides. A lower path, or another reaction altogether, may exist.", "zero_point_terms": "They are harmonic, from the vibrations of 11 atoms at and around the reacting bonds, with all the others held. Each is for r²SCAN+rVV10's own states, and needn't suit a method whose value is between others.", "warnings": "The optimiser's points go through the program's interface for dynamics, which can warn of a trajectory's energy whenever the search jumps to an unrelated structure. A real change of electronic state at a given structure shows against its single point, and is then listed as a doubt."}, "known_errors": ["This sort of step missed our check against measurements. Against 6 measured barriers to the desorption of H₂ from Si, Ge and diamond, and of HCl and HBr from Ge, with zero-point terms added and the lowest of our mechanisms for each, r²SCAN+rVV10 was off by 0.33 eV on average (15% of their mean size), and too high in 4. On the same structures the error was 0.34 eV (15%) in HSE06-D3(BJ), 0.43 eV (19%) in rev-vdW-DF2, 0.49 eV (21%) in RPBE. Of 8 differences over 0.3 eV between those cases, r²SCAN+rVV10 had the right sign in 8, and was off by 0.63 eV (39%) on average. Most of the references rest on desorption peaks with an assumed prefactor, and are uncertain by about 15%. The largest misses, on diamond, are each for one mechanism. ", "In 94 random steps of this kind, a second search with two to four times the tries found a path more than 0.1 eV lower, or one with no barrier, in 6, where barriers averaged 1.0 eV. Six slower ones hadn't ended, and neither search can find a mechanism that wasn't among its routes.", "On our structures, mostly of non-metals, VASP's single points repeated 133 of r²SCAN+rVV10's barriers to 0.008 eV on average (1% of their mean size), and 159 reaction energies to 0.012 eV (1%). A finer k-mesh moved such values by under 0.01 eV on average (under 1%), and by 0.17 eV at most.", "Energies are electronic ones, extrapolated to no smearing, with no zero-point, thermal or entropy terms and no spin–orbit coupling. They hold for this slab and coverage, and the slab's size wasn't varied for this case."], "reacting_bonds": {"site_and_mechanism": "the two groups join and leave", "bonds_to_form": ["C114–H113"], "bonds_to_break": ["Ga2–C114", "N6–H113"]}, "outcome": "One saddle was found on the path.", "values": [{"quantity": "barrier", "definition": "The energy of the saddle less that of the surface before the step.", "eV": {"r²SCAN+rVV10": 2.43, "HSE06-D3(BJ)": 2.48, "rev-vdW-DF2": 2.37, "RPBE": 2.39, "ωB97M-V": 2.64}, "agreement": "The slab's 4 methods with dispersion span 0.27 eV, or 11% of r²SCAN+rVV10's value.", "zero_point_term_to_add_eV": {"r²SCAN+rVV10": -0.15}}, {"quantity": "reverse barrier", "definition": "The energy of the saddle less that of the path's end.", "eV": {"r²SCAN+rVV10": 1.0, "HSE06-D3(BJ)": 1.0, "rev-vdW-DF2": 1.03, "RPBE": 1.15, "ωB97M-V": 1.14}, "agreement": "The slab's 4 methods with dispersion span 0.14 eV, or 14% of r²SCAN+rVV10's value.", "zero_point_term_to_add_eV": {"r²SCAN+rVV10": -0.11}}, {"quantity": "reaction energy", "definition": "The energy of the products apart less that of the surface before the step. It's negative where the step releases energy. The surface after is the lowest of 2 relaxed forms.", "eV": {"r²SCAN+rVV10": 1.7, "HSE06-D3(BJ)": 1.79, "rev-vdW-DF2": 1.53, "RPBE": 1.13, "ωB97M-V": 1.79}, "agreement": "The slab's 4 methods with dispersion agree on the sign, and span 0.26 eV, or 15% of r²SCAN+rVV10's value. RPBE, without dispersion, has the same sign as r²SCAN+rVV10.", "zero_point_term_to_add_eV": {"r²SCAN+rVV10": -0.08}}, {"quantity": "reaction energy before anything leaves", "definition": "The energy of the path's end less that of the surface before the step.", "eV": {"r²SCAN+rVV10": 1.42, "HSE06-D3(BJ)": 1.48, "rev-vdW-DF2": 1.34, "RPBE": 1.25, "ωB97M-V": 1.5}, "agreement": "The slab's 4 methods with dispersion agree on the sign, and span 0.16 eV, or 11% of r²SCAN+rVV10's value. RPBE, without dispersion, has the same sign as r²SCAN+rVV10.", "zero_point_term_to_add_eV": {"r²SCAN+rVV10": -0.04}}, {"quantity": "desorption energy of what leaves", "definition": "The energy of the products apart less that of the path's end. It includes the surface's relaxation afterwards, and no barrier to it was searched for.", "eV": {"r²SCAN+rVV10": 0.27, "HSE06-D3(BJ)": 0.31, "rev-vdW-DF2": 0.2, "RPBE": -0.12, "ωB97M-V": 0.29}, "agreement": "The slab's 4 methods with dispersion agree on the sign, and span 0.11 eV, or 41% of r²SCAN+rVV10's value. RPBE, without dispersion, has the opposite sign to r²SCAN+rVV10.", "zero_point_term_to_add_eV": {"r²SCAN+rVV10": -0.03}}], "rate_constants": {"about": "log₁₀ of rates in s⁻¹ over one saddle at one site, by harmonic transition-state theory. Each takes its method's energies, and r²SCAN+rVV10's quantum vibrations of the atoms that the zero-point terms cover, with those under 50 cm⁻¹ raised to that. The spread is that of the methods with dispersion. It isn't the whole error, since tunnelling, other paths, anharmonic motion and the other atoms' entropy are left out. None is given where a barrier is too low for the theory, or from a molecule that the method binds by under 3kT. They haven't been checked against measurements, and aren't rates of growth or etching.", "tables": [{"of": "From the surface before the step over the saddle.", "rates": [{"celsius": 700, "log10_per_second": {"r²SCAN+rVV10": 1.3, "HSE06-D3(BJ)": 1.0, "rev-vdW-DF2": 1.6, "RPBE": 1.5, "ωB97M-V": 0.2}, "spread_in_decades": 1.4}, {"celsius": 900, "log10_per_second": {"r²SCAN+rVV10": 3.3, "HSE06-D3(BJ)": 3.1, "rev-vdW-DF2": 3.6, "RPBE": 3.5, "ωB97M-V": 2.4}, "spread_in_decades": 1.2}, {"celsius": 1100, "log10_per_second": {"r²SCAN+rVV10": 4.8, "HSE06-D3(BJ)": 4.6, "rev-vdW-DF2": 5.0, "RPBE": 4.9, "ωB97M-V": 4.0}, "spread_in_decades": 1.0}]}, {"of": "Backwards from the path's end over the saddle. The molecule can desorb instead, so this doesn't rank gases by how readily they react.", "rates": [{"celsius": 700, "log10_per_second": {"r²SCAN+rVV10": null, "HSE06-D3(BJ)": 6.7, "rev-vdW-DF2": null, "RPBE": null, "ωB97M-V": 6.0}}]}]}, "states": {"about": "All of these are r²SCAN+rVV10's, unless a key names another method. An atom's number is its place in the cell, and a bonded neighbour is any atom within about 1.3 times the sum of the covalent radii, which at a saddle can be a mere contact. Energies count from the surface before the step, with any arriving gas far away. An imaginary wavenumber is from DFT's curvature along a direction that the optimiser's model gave, so its size is a lower limit. Stiff vibrations are the harmonic ones above 1300 cm⁻¹, of the atoms around the reacting bonds alone. A slab's gap and edges are those of the whole thin slab at its k-points, surface states and underside included, so they aren't the material's own. Those points omit Γ, so they can overstate even the slab's gap, and serve only to compare states. Where a molecule has no bound empty level, its LUMO is a state of its box. The dipole is the whole cell's, and is positive where its positive end is on top.", "in_order": [{"state": "the surface before the step", "is": "a minimum", "energy_eV": 0.0, "lengths_Å": {"C114–H113": 2.99, "Ga2–C114": 1.95, "N6–H113": 1.02}, "stiff_vibrations_per_cm": [1450, 1461, 3019, 3084, 3134, 3456], "bonded_neighbours_Å": {"Ga2": "C114 1.95, N22 1.96, N23 1.96, N6 1.97", "N6": "H113 1.02, Ga27 1.92, Ga26 1.92, Ga2 1.97", "H113": "N6 1.02", "C114": "H115 1.09, H117 1.09, H116 1.09, Ga2 1.95"}, "bader_charges_e": {"Ga2": 1.57, "N6": -1.49, "H113": 0.36, "C114": -0.42}, "gap_eV": {"r²SCAN+rVV10": 2.78, "HSE06-D3(BJ)": 3.61}, "band_edges_from_the_vacuum_eV": {"r²SCAN+rVV10": {"highest_filled": -5.88, "lowest_empty": -3.09}, "HSE06-D3(BJ)": {"highest_filled": -6.31, "lowest_empty": -2.7}}, "dipole_e_Å": 0.21}, {"state": "the path's start", "is": "a minimum", "energy_eV": 0.0, "lengths_Å": {"C114–H113": 2.99, "Ga2–C114": 1.95, "N6–H113": 1.02}}, {"state": "the saddle", "is": "a saddle", "energy_eV": 2.43, "lengths_Å": {"C114–H113": 1.37, "Ga2–C114": 2.19, "N6–H113": 1.46}, "angles_deg": {"Ga2–C114–H113": 55, "N6–H113–C114": 158}, "imaginary_wavenumber_per_cm": 1514, "stiff_vibrations_per_cm": [1449, 1491, 1700, 2946, 3068, 3133], "bonded_neighbours_Å": {"Ga2": "H113 1.79, N23 1.89, N22 1.89, N6 1.90, C114 2.19", "N6": "Ga27 1.87, Ga26 1.87, Ga2 1.90", "H113": "C114 1.37, Ga2 1.79", "C114": "H116 1.09, H117 1.09, H115 1.10, H113 1.37, Ga2 2.19"}, "bader_charges_e": {"Ga2": 1.66, "N6": -1.62, "H113": 0.35, "C114": -0.47}, "gap_eV": {"r²SCAN+rVV10": 2.77, "HSE06-D3(BJ)": 3.6}, "dipole_e_Å": 0.28}, {"state": "the path's end", "is": "a minimum", "energy_eV": 1.42, "lengths_Å": {"C114–H113": 1.09, "Ga2–C114": 2.86, "N6–H113": 2.72}, "stiff_vibrations_per_cm": [1332, 1362, 1559, 1571, 2954, 3062, 3106, 3147], "bonded_neighbours_Å": {"Ga2": "N6 1.81, N23 1.89, N22 1.89", "N6": "Ga2 1.81, Ga27 1.87, Ga26 1.87", "H113": "C114 1.09", "C114": "H117 1.09, H116 1.09, H113 1.09, H115 1.10"}, "bader_charges_e": {"Ga2": 1.6, "N6": -1.6, "H113": 0.01, "C114": -0.07}, "gap_eV": {"r²SCAN+rVV10": 2.75, "HSE06-D3(BJ)": 3.58}, "dipole_e_Å": 0.28}, {"state": "the surface after the step", "is": "a minimum", "bonded_neighbours_Å": {"Ga2": "N6 1.80, N22 1.89, N23 1.89", "N6": "Ga2 1.80, Ga26 1.88, Ga27 1.88"}, "bader_charges_e": {"Ga2": 1.56, "N6": -1.58}, "gap_eV": {"r²SCAN+rVV10": 2.73, "HSE06-D3(BJ)": 3.57}, "band_edges_from_the_vacuum_eV": {"r²SCAN+rVV10": {"highest_filled": -6.0, "lowest_empty": -3.27}, "HSE06-D3(BJ)": {"highest_filled": -6.4, "lowest_empty": -2.84}}, "dipole_e_Å": 0.12}, {"state": "the leaving gas", "is": "a molecule of CH₄", "lengths_Å": {"C114–H113": 1.09}, "bonded_neighbours_Å": {"H113": "C114 1.09", "C114": "H117 1.09, H115 1.09, H116 1.09, H113 1.09"}, "bader_charges_e": {"H113": -0.01, "C114": 0.02}, "homo_lumo_gap_eV": {"r²SCAN+rVV10": 9.74, "HSE06-D3(BJ)": 10.18}}]}, "structures": {"about": "Positions in Å of the reacting groups and the atoms that hold them, with the vacuum along +z. The slab is periodic in its plane, so two bonded atoms may be printed a cell apart. The minima and saddles are r²SCAN+rVV10's.", "the path's start": "Ga2 4.69 2.48 14.13; N6 4.69 4.44 13.93; N22 3.16 1.91 13.04; N23 6.23 1.91 13.04; Ga26 3.09 5.04 13.06; Ga27 6.29 5.04 13.06; H113 4.69 4.78 14.89; C114 4.70 2.02 16.03; H115 4.70 0.94 16.16; H116 5.58 2.44 16.52; H117 3.81 2.43 16.52", "the saddle": "Ga2 4.69 2.57 13.84; N6 4.69 4.47 13.97; N22 3.13 1.88 13.02; N23 6.26 1.88 13.02; Ga26 3.13 5.05 13.12; Ga27 6.25 5.05 13.12; H113 4.69 3.71 15.21; C114 4.69 2.60 16.02; H115 4.70 1.50 15.89; H116 5.59 2.83 16.60; H117 3.79 2.83 16.60", "the path's end": "Ga2 4.69 2.68 13.76; N6 4.69 4.48 13.99; N22 3.14 1.88 13.04; N23 6.25 1.88 13.04; Ga26 3.13 5.05 13.13; Ga27 6.26 5.05 13.13; H113 4.70 2.86 16.17; C114 4.69 1.81 16.48; H115 4.69 1.09 15.65; H116 5.58 1.63 17.08; H117 3.80 1.63 17.07"}, "run_times": ["relaxations with the learned potential PET-MAD and D3(BJ) (117 atoms): 33 s on 8 vCPUs (AMD EPYC).", "search for the step's paths with the learned potential PET-MAD and D3(BJ) (117 atoms): 1,150 s on 16 vCPUs (AMD EPYC).", "r²SCAN+rVV10 relaxation in our DFT code, with the learned potential PET-MAD choosing the steps, 3 runs (112 to 117 atoms): 68 to 94 s each on 16 vCPUs (AMD EPYC).", "r²SCAN+rVV10 single point in our DFT code, with a search for lower electronic states, 7 runs (112 to 117 atoms): 130 to 253 s each on 16 vCPUs (AMD EPYC).", "r²SCAN+rVV10 search for saddles and their ends in our DFT code, with the learned potential PET-MAD choosing the steps (117 atoms): 548 s on 16 vCPUs (AMD EPYC).", "r²SCAN+rVV10 relaxation of a molecule in our DFT code, with the learned potential PET-MAD choosing the steps (5 atoms): 21 s on 8 vCPUs (AMD EPYC).", "r²SCAN+rVV10 single point of a molecule in our DFT code, with a search for lower electronic states (5 atoms): 64 s on 8 vCPUs (Intel Xeon).", "rev-vdW-DF2 single point of a molecule in our DFT code, with a search for lower electronic states (5 atoms): 31 s on 8 vCPUs (Intel Xeon).", "RPBE single point of a molecule in our DFT code, with a search for lower electronic states (5 atoms): 6 s on 8 vCPUs (AMD EPYC).", "HSE06-D3(BJ) single point of a molecule in our DFT code, with a search for lower electronic states (5 atoms): 13 s on 8 vCPUs (AMD EPYC).", "ωB97M-V single point of a molecule in our DFT code, with a search for lower electronic states (5 atoms): 31 s on 8 vCPUs (AMD EPYC).", "rev-vdW-DF2 single point in our DFT code, with a search for lower electronic states (117 atoms): 138 s on 16 vCPUs (AMD EPYC).", "RPBE single point in our DFT code, with a search for lower electronic states (117 atoms): 93 s on 16 vCPUs (AMD EPYC).", "HSE06-D3(BJ) single point in our DFT code, with a search for lower electronic states (117 atoms): 2,700 s on 16 vCPUs (Intel Xeon).", "ωB97M-V single point in our DFT code, with a search for lower electronic states (117 atoms): 3,351 s on 16 vCPUs (AMD EPYC).", "rev-vdW-DF2 single points on 3 structures in our DFT code, with a search for lower electronic states (117 atoms): 477 s on 16 vCPUs (Intel Xeon).", "RPBE single points on 3 structures in our DFT code, with a search for lower electronic states (117 atoms): 254 s on 16 vCPUs (AMD EPYC).", "HSE06-D3(BJ) single points on 3 structures in our DFT code, with a search for lower electronic states (117 atoms): 2,435 s on 16 vCPUs (AMD EPYC).", "ωB97M-V single points on 3 structures in our DFT code, with a search for lower electronic states (117 atoms): 9,093 s on 16 vCPUs (Intel Xeon).", "r²SCAN+rVV10 force constants by finite differences in our DFT code, 4 runs (112 to 117 atoms): 688 to 1,839 s each on 16 vCPUs (AMD EPYC, Intel Xeon).", "r²SCAN+rVV10 force constants by finite differences in our DFT code (5 atoms): 216 s on 8 vCPUs (Intel Xeon)."]}